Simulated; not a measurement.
{"formula": "Y2FeRuSi2", "space_group": "P-4m2", "property": "magnetocrystalline anisotropy and orbital moments", "method": {"name": "r²SCAN with spin–orbit coupling, in the projected form, by second variation, summed by tetrahedra", "program": "dft", "known_error": "On 20 ferromagnetic metals in our tests, given their measured structures and orders, it had the measured easy direction for 16 and the anisotropy constant within a factor of two for 10, but another order can reverse its sign. r²SCAN has no unique form for spins that can tilt. On 60 random magnets with small cells, in the DFT code but with smearing, older PAW data and coarser k-meshes, the spin–orbit part in its multicollinear form, which we trust less, differed from the projected form's by a median of 21%, and had the other sign for 6. In the projected form, second variation came within 10% of self-consistent runs for 56 of the 58 of those that had both."}, "notes": ["These values belong to the calculated collinear order, which may well not be the real one, and another order would have others.", "In the calculated order, spins are opposed in half of the Fe–Fe pairs at 3.96 Å and in all at 5.61 Å. The real crystal's pattern can be another.", "The anisotropy is for 0 K, and includes the dipolar energy. We haven't tested the orbital moments against measurements.", "The remaining notes are on the crystal's structure and ground state.", "r²SCAN puts the magnetic metals Cr, Fe and Co too low in energy beside many of their compounds, so one that has been made can seem unstable, most of all where that element is among its competing phases.", "r²SCAN can give a metal moments that are too large, or that the real one lacks, and can choose the wrong order."], "caution": "The crystal's structure or ground state is in some doubt; see the notes after the results.", "structure": {"cell": {"a": 3.965, "c": 7.079}, "sites": [["Y", "2g", 0, 0.5, 0.3324], ["Fe", "1a", 0, 0, 0], ["Ru", "1b", 0.5, 0.5, 0], ["Si", "2g", 0, 0.5, 0.7984]], "relaxed_in": "r²SCAN", "starting_structure": "a calculated one from the Open Quantum Materials Database"}, "values": {"anisotropy_constant_MJ_per_m3": 0.11, "anisotropy_energy_meV_per_magnetic_atom": 0.077, "easy_axis": "b", "hard_axis": "c", "direction_is_clear_of_the_k_point_error": true, "orbital_moments_μB": {"spins along b": {"Y": -0.003, "Fe": 0.07, "Ru": 0.003}, "spins along a": {"Y": -0.003, "Fe": 0.073, "Ru": 0.003}}}, "ground_state": {"method": "r²SCAN", "program": "dft", "energy_above_hull_meV_per_atom": 72, "magnetic_order": "ferrimagnetic"}, "notes_on_the_results": {"notes": ["Spin–orbit coupling is added to the collinear state by second variation. In r²SCAN the spin moments within atomic spheres are Y 0.06; Fe 2.48 and −2.58; Si ±0.03 and 0.01 μB.", "The easiest direction is b. Spins along a cost 0.077 meV per magnetic atom more, and along c, the hardest, 0.287. The barrier between the first two is K = 0.111 MJ/m³, to within about 0.053 from the k-points and how they are summed. The order has less symmetry than the crystal, and these directions are for one of its domains.", "In meV per magnetic atom, the energy along a less that along b is made of +0.095 from spin–orbit coupling in second variation with smearing, +0.010 from removing the smearing and −0.027 from the dipolar fields between the atoms (without a sample's shape). Half the change in each element's spin–orbit energy is Y +0.050, Fe +0.001, Ru +0.053, Si −0.005. That splits what two elements cause together equally between them, and would add up to the first part if second order were exact.", "Orbital moments are means over a site's atoms, projected on orthogonalised (Löwdin) atomic orbitals, in second variation, and positive where parallel to the atom's spin.", "The dipolar part is summed over the spin density of the run without spin–orbit coupling. It leaves out each atom's field on itself, taking an atom to be all the points that lie nearest to it. With touching spheres as the atoms, it would be −0.028 meV per magnetic atom, in place of −0.027.", "In its projected form, r²SCAN sees the spin density only along the direction that is being tested, so a tilt of the spins away from that direction has no exchange field.", "The finest k-mesh has 2,000 points. The directions' energies are summed on it by tetrahedra, which have no smearing but converge more slowly with the k-mesh. The density, the spin and orbital moments and the elements' shares have a Gaussian smearing of 0.1 eV. The PAW data and the cutoff, of 561 eV, are the defaults of the DFT code.", "The remaining notes are on the crystal's structure and ground state.", "In its magnetic order, a distortion shifts atoms by up to 0.04 Å, which is averaged out in the structure that is given."]}, "run_times": {"this_property": ["r²SCAN single point (12 atoms, 250 k-points, spin-polarised): 89 s on 4 vCPUs (Intel Xeon).", "NumPy and SciPy, dipolar sum over the spin density: 6 s on 4 vCPUs (Intel Xeon).", "r²SCAN single point with force-theorem magnetic anisotropy, continued from the converged state (12 atoms, 250 k-points, 2,000-point k-mesh for the non-self-consistent bands, spin-polarised): 7.6 min on 4 vCPUs (Intel Xeon).", "Together these used 37 vCPU-minutes."]}}